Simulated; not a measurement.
{"formula": "BiVO4", "space_group": "Cmcm", "property": "electric field gradients and quadrupole couplings", "method": {"name": "r²SCAN", "program": "dft", "known_error": "In our tests on 74 crystals, 83 quadrupole couplings of various elements lay typically 10% from the measured ones, and within 25% four times in five, though small ones can be far off."}, "notes": ["The gradients are for atoms at rest. Vzz is the tensor's principal value of largest size. A coupling is the size of eQVzz/h, for the isotope's tabulated quadrupole moment Q (Stone, IAEA, INDC(NDS)-0833, 2021, and for Bi arXiv:2503.19488). A site's number counts its element's sites in the structure's order. The gradients are calculated with harder PAW data than usual, which can change the gradients at elements other than Bi by about a tenth.", "Spin–orbit coupling is left out, which can move the gradients at and beside Bi. In our tests it moved some heavy elements' by next to nothing, and Bi's in Bi₂Se₃ by over half.", "The remaining notes are on the crystal's structure and ground state.", "With spin–orbit coupling a gap in r²SCAN is usually too narrow, so it needn't be nearer the real one than the gap without."], "values": {"sites": {"Bi": {"Vzz_1e21_V_per_m2": 15.1, "asymmetry": 0.74, "Vzz_axis": "along a", "isotope": "209Bi", "quadrupole_coupling_size_MHz": 155, "highest_NQR_line_MHz": 24.6}, "V": {"Vzz_1e21_V_per_m2": 1.23, "asymmetry": 0.1, "isotope": "51V", "quadrupole_coupling_size_MHz": 1.55, "highest_NQR_line_MHz": 0.331}, "O1": {"Vzz_1e21_V_per_m2": 2.74, "asymmetry": 0.09, "isotope": "17O", "quadrupole_coupling_size_MHz": 1.7, "highest_NQR_line_MHz": 0.509}, "O2": {"Vzz_1e21_V_per_m2": -3.7, "asymmetry": 0.11, "isotope": "17O", "quadrupole_coupling_size_MHz": 2.29, "highest_NQR_line_MHz": 0.686}}}, "measured": ["Measured on BiVO4 (C2/c): field gradient asymmetry 0.38 (for V, by solid-state ⁵¹V NMR, on a polycrystal).", "Measured on BiVO4 (C2/c): quadrupole coupling 4.97 MHz (for V, for ⁵¹V, by solid-state nuclear magnetic resonance, on a polycrystal)."], "structure": {"cell": {"a": 5.887, "b": 8.804, "c": 7.422}, "sites": [["Bi", "4a", 0, 0, 0], ["V", "4c", 0, 0.3647, 0.25], ["O", "8f", 0, 0.2579, 0.0636], ["O", "8g", 0.2492, 0.4749, 0.25]], "relaxed_in": "r²SCAN", "starting_structure": "a calculated one from the Alexandria database"}, "ground_state": {"method": "r²SCAN", "program": "dft", "energy_above_hull_meV_per_atom": 55, "magnetic_order": "none"}, "notes_on_the_results": {"notes": ["By Löwdin's projections, Bi's p orbital along the axis of Vzz holds 0.45 electrons, and the two across it 0.49 each on average. These counts move charge from anions to cations, so they compare only between sites with like neighbours, and to about 0.03 electron. In our tests an imbalance of under 0.2 electron followed the gradient poorly.", "The remaining notes are on the crystal's structure and ground state.", "The crystal lies 55 meV per atom above another structure of this formula, one from the Materials Project in space group I4_1/a.", "Without spin–orbit coupling, a wide gap in r²SCAN of an oxide of Bi is typically within about 10% of the measured edge of absorption."]}, "run_times": {"this_property": ["r²SCAN single point with electric field gradients (12 atoms, 245 k-points, 800 eV cutoff): 27 s on 4 vCPUs (AMD EPYC).", "r²SCAN single point (12 atoms, 245 k-points): 16 s on 4 vCPUs (AMD EPYC).", "Together these used 2.9 vCPU-minutes."]}}